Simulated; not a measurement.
{"fragment": "Ta(C2H4)Cl4", "formula": "TaC2H4Cl4", "face": "Al₃Ta(110)", "about": "Part of a network of reactions for the thermal atomic layer deposition of Al3Ta on itself. The slab was cut from the crystal at rev-vdW-DF2's lattice (a = 3.846, c = 8.550 Å), and is 8.1 Å thick, with its lowest 57% of atoms held and Al outermost. In rev-vdW-DF2 it had the lowest surface energy of 23 endings of 9 low-index faces that aren't polar, each in its smallest cell, at chemical potentials midway between those of the film's equilibria with its two neighbouring solids. In rev-vdW-DF2's tests of this slab with Cl, CO and an adatom, a finer k-mesh than the energies' moved an energy of adsorption by up to 0.01 eV (0.7%), a wider cell (where the site was the same) by 0.01 eV (0.6%), and more held layers by 0.04 eV (2.3%), where the percentages are of those energies' mean size.", "method": "Plane-wave PAW DFT. rev-vdW-DF2 made the structures and vibrations, from starts that learned potentials proposed, and r²SCAN+rVV10, optB88-vdW and RPBE are single points on those structures. optB88-vdW is close kin to rev-vdW-DF2, so their agreement shows little, and RPBE has no dispersion, so it binds large fragments too weakly. A star marks what is adsorbed. Each fragment is alone in its cell on a clean face, where a film that grows is crowded and rough. Energies are electronic, with no zero-point energy unless they say so. The slab is Al66Ta18, with its lowest 48 atoms held, in a cell of 1.40 nm² by 25 Å, with a dipole correction. Its k-mesh is 2×2 shifted for structures and 3×3 for energies, which are extrapolated from a Gaussian smearing of 0.2 eV. Each energy had a search for lower electronic states. rev-vdW-DF2's also tested for a magnet, and the other methods have spin only where it found one. Free molecules and solids were relaxed in rev-vdW-DF2 too, in cells and meshes of their own, and each method has one cutoff for them and the slab. Atoms count as bonded within 1.22 times the sum of their covalent radii plus 0.1 Å, and hollows of different stacking aren't told apart. Wavenumbers are with the slab held still, so by the reduced mass the stretch of a bond to one of its atoms is too low, by up to about half where that atom is much the lighter.", "search": "The learned potential PET-MAD relaxed 112 starts, which were made by docking it at random sites. It then tried 96 changes to the lowest. Another learned potential relaxed 144 more starts. DFT relaxed 5 of the proposed structures.", "known_errors": ["Against 9 binding energies of H, O and small molecules on Ru, Rh and Ir, derived from measurements, the mean absolute error was 0.33 eV (29% of the mean size) in rev-vdW-DF2, 0.49 (43%) in r²SCAN+rVV10, 0.33 (29%) in optB88-vdW and 0.29 (25%) in RPBE. In rev-vdW-DF2, all of them were too strong. RPBE's error is mostly that of NH₃ and two alkanes, which it binds too weakly or not at all. In rev-vdW-DF2, 7 differences between them of over 0.2 eV (0.61 on average) were 25% off, and 100% had the right sign. So rev-vdW-DF2 missed our pass mark (0.2 eV and 25%, with differences under 50% off and 85% right in sign). Trends between faces are barely tested. No measured case had a halogen, a precursor or a large ligand, or was on Mo or a compound.", "In all 26 whole reactions that were checked against tabulated enthalpies (of metal halides, carbonyls and RuO₄), all four methods put the way from the gaseous precursor to the film too far uphill, by a mean 1.6 to 1.9 eV a molecule (47% to 57% of the mean size). Their spread doesn't show this error, and how it's shared among the steps is unknown.", "A random 75 early fragments were searched again, about three times as hard and from another seed. In rev-vdW-DF2 that found a state over 0.1 eV lower (3% of a mean formation energy) in 6 of them, by at most 0.8 eV. The larger ones among them had had about 50 to 65 starts on PET-MAD, where later ones have 112."], "first_starts_that_became_something_else_on_PET-MAD": {"Ta(C2H4)Cl3* + Cl*": 19, "Ta(C2H4)Cl2* + 2 Cl*": 2}, "formation_energy_eV": {"reaction": "Ta(solid) + 2 CH4(g) + 4 HCl(g) → Ta(C2H4)Cl4* + 4 H2(g)", "rev-vdW-DF2": -3.48, "r²SCAN+rVV10": -3.64, "optB88-vdW": -3.8, "RPBE": -1.45, "range": "2.35 eV, 76% of their mean size (0.32 eV without RPBE)", "signs": "agree"}, "in_rev-vdW-DF2": {"bonded": "Ta to 4 Al and 1 Ta; C to 1 Al; Cl to 1 Al (×3)", "bonds_to_the_slab_Å": {"Ta1–Al(s)": [2.91, 3.12, 3.25, 3.36], "Ta1–Ta(s)": [3.09], "C5–Al(s)": [2.23], "Cl9–Al(s)": [2.27], "Cl10–Al(s)": [2.25], "Cl11–Al(s)": [2.26]}, "own_bonds_Å": {"Ta1–C2": 2.18, "Ta1–C5": 2.29, "C2–C5": 1.48, "Ta1–Cl8": 2.41, "Ta1–Cl9": 2.58, "Ta1–Cl10": 2.61, "Ta1–Cl11": 2.7}, "bader_charge_e": -2.02, "bader_charges_e": {"Ta1": 1.68, "C2": -0.3, "C5": -0.65, "Cl8": -0.56, "Cl9": -0.75, "Cl10": -0.76, "Cl11": -0.78}, "work_function_eV": {"clean": 4.01, "with_it": 4.91}, "d_band_centre_of_the_bonded_atoms_when_clean_eV": 0.47, "largest_move_of_a_slab_atom_Å": 0.14, "poses_and_their_eV_above_it_on_the_structures_mesh": [["Ta to 4 Al and 1 Ta; C to 1 Al; Cl to 1 Al (×3)", 0.0], ["Ta to 3 Al and 1 Ta; C to 1 Al (×2); H to 1 Al; Cl to 1 Al (×3)", 0.25], ["Cl to 1 Al (×4)", 0.35]], "structure_Å": "Ta1 0.00 0.00 1.92; C2 -2.03 -0.51 2.51; H3 -2.27 -0.17 3.52; H4 -2.85 -0.29 1.80; C5 -1.35 -1.80 2.33; H6 -0.80 -2.22 3.18; H7 -1.96 -2.64 1.92; Cl8 0.34 0.07 4.30; Cl9 -1.03 2.33 2.37; Cl10 1.85 -1.80 2.32; Cl11 2.10 1.65 2.25; Ta(s) 0.31 0.11 -1.16; Al(s) -1.07 2.29 0.10; Al(s) 1.75 -2.04 0.09; Al(s) 1.74 2.22 0.10; Al(s) -1.02 -2.06 0.13"}, "run_times": ["a search for a fragment's poses with the learned potential PET-MAD (95 atoms): 898 s on 16 vCPUs (AMD EPYC).", "relaxations with a learned potential, and not DFT (95 atoms): 24 s on one shared H100.", "rev-vdW-DF2 relaxation of a slab, 6 runs (84 to 95 atoms): 35 to 935 s each on 16 vCPUs (AMD EPYC, Intel Xeon).", "rev-vdW-DF2 single point on a slab, with a search for lower electronic states, 3 runs (84 to 95 atoms): 18 to 366 s each on 16 vCPUs (AMD EPYC, Intel Xeon).", "r²SCAN+rVV10 single point on a slab, with a search for lower electronic states, 2 runs (84 to 95 atoms): 126 to 156 s each on 16 vCPUs (AMD EPYC).", "optB88-vdW single point on a slab, with a search for lower electronic states, 2 runs (84 to 95 atoms): 29 to 207 s each on 16 vCPUs (AMD EPYC, Intel Xeon).", "RPBE single point on a slab, with a search for lower electronic states, 2 runs (84 to 95 atoms): 28 to 58 s each on 16 vCPUs (AMD EPYC, Intel Xeon).", "rev-vdW-DF2 force constants of an adsorbate by finite differences in the DFT code, 2 runs (95 atoms): 435 to 642 s each on 16 vCPUs (AMD EPYC)."]}